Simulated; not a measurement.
{"formula": "NiCu2Zn2", "space_group": "Cmmm", "property": "electric field gradients and quadrupole couplings", "method": {"name": "r²SCAN", "program": "our DFT code", "known_error": "In our tests on 74 crystals, 83 quadrupole couplings of various elements lay typically 10% from the measured ones, and within 25% four times in five, though small ones can be far off."}, "notes": ["The gradients are for atoms at rest. Vzz is the tensor's principal value of largest size. A coupling is the size of eQVzz/h, for the isotope's tabulated quadrupole moment Q (Stone, IAEA, INDC(NDS)-0833, 2021).", "The gradient at Ni is less sure than the known error says. In our repeats of gradients over 0.3 × 10²¹ V/m² that passed our other checks, our DFT code's and VASP's sizes differed by over a quarter at 17 of 48 sites of Ni and 12 of 44 of Ir, against 4% of all others."], "caution": "Some of these results are doubtful; see the notes after them.", "structure": {"cell": {"a": 2.595, "b": 18.412, "c": 2.557}, "sites": [["Ni", "2a", 0, 0, 0], ["Cu", "4i", 0, 0.1933, 0], ["Zn", "4j", 0, 0.4069, 0.5]], "relaxed_in": "r²SCAN", "starting_structure": "a calculated one from the Alexandria database"}, "values": {"sites": {"Ni": {"Vzz_1e21_V_per_m2": 3.28, "asymmetry": 0.25, "isotope": "61Ni", "quadrupole_coupling_size_MHz": 12.8, "highest_NQR_line_MHz": 6.48}, "Cu": {"Vzz_1e21_V_per_m2": -1.64, "asymmetry": 0.5, "Vzz_axis": "along a (towards a neighbouring Cu)", "isotope": "63Cu", "quadrupole_coupling_size_MHz": 8.72, "highest_NQR_line_MHz": 4.54}, "Zn": {"Vzz_1e21_V_per_m2": -2.01, "asymmetry": 0.19, "isotope": "67Zn", "quadrupole_coupling_size_MHz": 5.94, "highest_NQR_line_MHz": 1.77}}}, "ground_state": {"method": "r²SCAN", "program": "our DFT code", "energy_above_hull_meV_per_atom": 93, "magnetic_order": "none"}, "notes_on_the_results": {"notes": ["By Löwdin's projections, Cu's d orbitals hold 9.82 electrons, and dxy + dx²−y² − (dxz + dyz)/2 − dz² is 0.00, with z along the axis of Vzz. These counts move charge from anions to cations, so they compare only between sites with like neighbours, and to about 0.03 electron. A positive imbalance makes Vzz more positive, but uneven p orbitals, which aren't counted, often outweigh it.", "At Ni and Zn, a coarser mesh of k-points may change the gradient by up to a quarter, or by 0.04 × 10²¹ V/m² where it is small."]}, "run_times": {"this_property": ["Our DFT code, r²SCAN single point with electric field gradients (5 atoms, 6,624 k-points): 13 s on 16 vCPUs (AMD EPYC).", "Our DFT code, r²SCAN single point with electric field gradients (5 atoms, 3,250 k-points): 26 s on 4 vCPUs (Intel Xeon).", "Our DFT code, r²SCAN single point (5 atoms, 1,440 k-points): 23 s on 4 vCPUs (Intel Xeon).", "Together these used 6.7 vCPU-minutes."]}}